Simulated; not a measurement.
{"formula": "Ag4AuZn3", "space_group": "Pmm2", "property": "Mössbauer parameters", "of": {"nucleus": "197Au"}, "method": {"name": "r²SCAN", "program": "dft", "known_error": "Those of linear gold(I) were 11 to 38% too small, and those of square-planar gold(III) up to 1.9 mm/s off, most of all where the measured one is near zero."}, "notes": ["Spin–orbit coupling is left out, which can move the gradients at and beside Au. In our tests it moved some heavy elements' by next to nothing, and Bi's in Bi₂Se₃ by over half."], "structure": {"cell": {"a": 2.864, "b": 4.273, "c": 10.574}, "sites": [["Ag", "1a", 0, 0, 0], ["Ag", "1b", 0, 0.5, 0.3308], ["Ag", "1c", 0.5, 0, 0.4803], ["Ag", "1d", 0.5, 0.5, 0.8491], ["Au", "1a", 0, 0, 0.7257], ["Zn", "1b", 0, 0.5, 0.5869], ["Zn", "1c", 0.5, 0, 0.231], ["Zn", "1d", 0.5, 0.5, 0.0986]], "relaxed_in": "r²SCAN", "starting_structure": "a calculated one from the Alexandria database"}, "values": {"sites": {"Au": {"isomer_shift_mm_per_s": null, "quadrupole_splitting_mm_per_s": 0.36, "Vzz_1e21_V_per_m2": 3.34, "asymmetry": 0.39, "Vzz_axis": "along b"}}}, "ground_state": {"method": "r²SCAN", "program": "dft", "energy_above_hull_meV_per_atom": 41, "magnetic_order": "none"}, "notes_on_the_results": {"notes": ["The parameters are for atoms at rest. Velocities are for the γ ray of 77.3 keV. The splitting has the sign of eQVzz, for the ground level's tabulated quadrupole moment Q of +547 mb (Stone, IAEA, INDC(NDS)-0833, 2021).", "At Au the isomer shift comes out as +1.70 mm/s.", "By Löwdin's projections in the DFT code, Au's d orbitals hold 9.79 electrons, and dxy + dx²−y² − (dxz + dyz)/2 − dz² is +0.01, with z along the axis of Vzz. These counts move charge from anions to cations, so they compare only between sites with like neighbours, and to about 0.03 electron. A positive imbalance makes Vzz more positive, but uneven p orbitals, which aren't counted, often outweigh it.", "The isomer shift is against a source in Pt, from the density at the nucleus by a straight line that is fitted to the measured shifts of 12 sites. It misses those by nearly a fifth of their range, so the shift isn't given as a value."]}, "run_times": {"this_property": ["r²SCAN single point with electric field gradients (8 atoms, 2,912 k-points): 3.2 min on 4 vCPUs (Intel Xeon).", "r²SCAN single point with electric field gradients on a coarser k-mesh as a check (8 atoms, 1,408 k-points): 35 s on 4 vCPUs (Intel Xeon).", "r²SCAN single point (8 atoms, 648 k-points): 78 s on 4 vCPUs (AMD EPYC).", "Together these used 20 vCPU-minutes."]}}